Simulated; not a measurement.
{"formula": "Na3HgAs", "space_group": "P2_1/m", "property": "spin–orbit splittings at the band edges", "method": {"name": "r²SCAN with spin–orbit coupling", "program": "dft", "known_error": "In our tests on 11 semiconductors with no atom heavier than tellurium, r²SCAN's split-off energies were typically 5% under the measured ones (in Carrier and Wei, arXiv:cond-mat/0403409), while its gaps are usually too narrow, and its spin splittings have had only one test against measurement (Sakano et al., arXiv:1205.3005)."}, "notes": ["The bands, and so the gap, were made self-consistent with spin–orbit coupling, with no atom moved.", "The crystal has an inversion, which with time reversal keeps every level twofold, so no band's spins are split.", "Coordinates of k are in the reciprocal axes of the conventional cell."], "caution": "The crystal's structure or ground state is in some doubt; see the notes after the results.", "structure": {"cell": {"a": 5.966, "b": 5.175, "c": 8.515, "beta": 92.99}, "sites": [["Na", "2e", 0.037, 0.25, 0.2788], ["Na", "2e", 0.3421, 0.25, 0.9154], ["Na", "2e", 0.5583, 0.25, 0.5954], ["Hg", "2e", 0.8438, 0.25, 0.9283], ["As", "2e", 0.5396, 0.25, 0.2482]], "relaxed_in": "r²SCAN+rVV10", "starting_structure": "a calculated one from the Alexandria database"}, "values": {"r²SCAN_gap_without_the_coupling_eV": 0.39, "r²SCAN_gap_with_the_coupling_eV": 0.35, "valence_top_at": "near k = (0.46, 0, 0.29)", "conduction_bottom_at": "near k = (0, 0.25, 0.5)", "valence_spin_splitting_meV": 0, "valence_spin_splitting_coefficient_α_eV_Å": 0, "conduction_spin_splitting_meV": 0, "conduction_spin_splitting_coefficient_α_eV_Å": 0}, "ground_state": {"method": "r²SCAN+rVV10", "program": "dft", "energy_above_hull_meV_per_atom": 72, "magnetic_order": "none"}, "notes_on_the_results": {"notes": ["Without the coupling, neither edge is a threefold level that lies clear of the other bands, so no split-off energy is given.", "The remaining notes are on the crystal's structure and ground state.", "In r²SCAN+rVV10, a gap as narrow as this crystal's is often half the real one, or less."]}, "run_times": {"this_property": ["r²SCAN single point, 2 runs (10 atoms): 10 s (36 k-points) and 25 s (150 k-points) on 4 vCPUs (Intel Xeon).", "r²SCAN single point with band energies (10 atoms, 90 k-points, bands at 164 k-points): 8 s on 16 vCPUs (Intel Xeon).", "r²SCAN single point with band energies, 3 runs (10 atoms, 90 k-points): from 16 s (bands at 15 k-points) to 23 s (bands at 49 k-points) on 4 vCPUs (Intel Xeon), summing to 59 s.", "r²SCAN+SOC single point with band energies (10 atoms, 60 k-points, with a search for the band edges over many further k-points): 6 s on 16 vCPUs (AMD EPYC).", "Together these used 10 vCPU-minutes."]}}